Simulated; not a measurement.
{"formula": "Mg4In7Bi", "space_group": "C2/m", "property": "electric field gradients and quadrupole couplings", "method": {"name": "r²SCAN", "program": "dft", "known_error": "In our tests on 74 crystals, 83 quadrupole couplings of various elements lay typically 10% from the measured ones, and within 25% four times in five, though small ones can be far off."}, "notes": ["The gradients are for atoms at rest. Vzz is the tensor's principal value of largest size. A coupling is the size of eQVzz/h, for the isotope's tabulated quadrupole moment Q (Stone, IAEA, INDC(NDS)-0833, 2021, and for Bi arXiv:2503.19488). A site's number counts its element's sites in the structure's order. The gradients are calculated with harder PAW data than usual, which can change the gradients at elements other than Bi by about a tenth.", "Spin–orbit coupling is left out, which can move the gradients at and beside In and Bi. In our tests it moved some heavy elements' by next to nothing, and Bi's in Bi₂Se₃ by over half."], "caution": "Some of these results are doubtful; see the notes after them.", "values": {"sites": {"Mg1": {"Vzz_1e21_V_per_m2": 0.33, "asymmetry": 0.66, "isotope": "25Mg", "quadrupole_coupling_size_MHz": 1.6, "highest_NQR_line_MHz": 0.447}, "Mg2": {"Vzz_1e21_V_per_m2": -0.55, "asymmetry": 0.29, "isotope": "25Mg", "quadrupole_coupling_size_MHz": 2.66, "highest_NQR_line_MHz": 0.784}, "In1": {"Vzz_1e21_V_per_m2": 3.79, "asymmetry": 0.23, "isotope": "115In", "quadrupole_coupling_size_MHz": 70.7, "highest_NQR_line_MHz": 11.7}, "In2": {"Vzz_1e21_V_per_m2": 7.17, "asymmetry": 0.09, "isotope": "115In", "quadrupole_coupling_size_MHz": 134, "highest_NQR_line_MHz": 22.3}, "In3": {"Vzz_1e21_V_per_m2": 3.63, "asymmetry": 0.0, "isotope": "115In", "quadrupole_coupling_size_MHz": 67.8, "highest_NQR_line_MHz": 11.3}, "In4": {"Vzz_1e21_V_per_m2": 6.92, "asymmetry": 1.0, "isotope": "115In", "quadrupole_coupling_size_MHz": 129, "highest_NQR_line_MHz": 19.7}, "Bi": {"Vzz_1e21_V_per_m2": 46.9, "asymmetry": 0.11, "Vzz_axis": "along a", "isotope": "209Bi", "quadrupole_coupling_size_MHz": 478, "highest_NQR_line_MHz": 79.7}}}, "structure": {"cell": {"a": 10.61, "b": 4.388, "c": 14.115, "beta": 114.51}, "sites": [["Mg", "4i", 0.3487, 0, 0.0813], ["Mg", "4i", 0.3565, 0, 0.3207], ["In", "2a", 0, 0, 0], ["In", "4i", 0.0288, 0, 0.2366], ["In", "4i", 0.3042, 0, 0.8454], ["In", "4i", 0.3267, 0, 0.5979], ["Bi", "2c", 0, 0, 0.5]], "relaxed_in": "r²SCAN", "starting_structure": "a calculated one from the Alexandria database"}, "ground_state": {"method": "r²SCAN", "program": "dft", "energy_above_hull_meV_per_atom": 80, "magnetic_order": "none"}, "notes_on_the_results": {"notes": ["By Löwdin's projections, Bi's p orbital along the axis of Vzz holds 0.93 electrons, and the two across it 1.30 each on average. These counts move charge from anions to cations, so they compare only between sites with like neighbours, and to about 0.03 electron. In our tests such counts followed large changes of a gradient, but not always those of about 10%.", "At Mg1, Mg2, In1, In2, In3 and In4, a coarser mesh of k-points may change the gradient by up to a quarter, or by 0.04 × 10²¹ V/m² where it is small.", "Where the asymmetry is near 1, Vzz's sign and axis say little."]}, "run_times": {"this_property": ["r²SCAN single point with electric field gradients, 2 runs (12 atoms, 800 eV cutoff): 50 s (400 k-points) and 2.4 min (735 k-points) on 16 vCPUs (Intel Xeon).", "r²SCAN single point (12 atoms, 288 k-points): 29 s on 16 vCPUs (Intel Xeon).", "Together these used 59 vCPU-minutes."]}}